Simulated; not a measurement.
{"formula": "V2FeRuSb2", "space_group": "Pm", "property": "Mössbauer parameters", "of": {"nucleus": "121Sb"}, "method": {"name": "r²SCAN", "program": "dft", "known_error": "In our tests its isomer shifts missed 16 measured ones by 0.5 mm/s on average, and its quadrupole couplings missed 83 measured ones of various elements, three of them Sb's, by 10% in the median."}, "notes": ["The parameters are for atoms at rest. Velocities are for the γ ray of 37.13 keV. The coupling is eQVzz, for the ground level's tabulated quadrupole moment Q of −543 mb (Stone, IAEA, INDC(NDS)-0833, 2021). A site's number counts its element's sites in the structure's order.", "The hyperfine field rests on the calculated magnetic order, leaves out its orbital and dipolar parts, and isn't given as a value. At Sb in Pd₂MnSb it was 15% too large (Phys. Rev. C 13, OSTI 7362589).", "The isomer shift is against InSb, from the density at the nucleus by a straight line that is fitted to the measured shifts of 16 sites. In our tests that line put InSb itself at +0.47 mm/s, and not at zero. How well it ranks similar crystals hasn't been tested.", "Spin–orbit coupling is left out, which can move the gradients at and beside Sb. In our tests it moved some heavy elements' by next to nothing, and Bi's in Bi₂Se₃ by over half.", "The gradients are those of the magnetic state, whose order, uneven filling of the orbitals or slight distortion can give a site a gradient or an asymmetry that the structure's symmetry forbids.", "The remaining notes are on the crystal's structure and ground state.", "r²SCAN puts the magnetic metals Cr, Fe and Co too low in energy beside many of their compounds, so one that has been made can seem unstable, most of all where that element is among its competing phases.", "r²SCAN can give a metal moments that are too large, or that the real one lacks, and can choose the wrong order."], "caution": "The crystal's structure or ground state is in some doubt; see the notes after the results.", "values": {"sites": {"Sb1": {"isomer_shift_mm_per_s": 2.83, "quadrupole_coupling_mm_per_s": 0.27, "Vzz_1e21_V_per_m2": -0.61, "asymmetry": 0.66, "Vzz_axis": "at 81° to its shortest bond (to Fe)", "contact_hyperfine_field_T": null}, "Sb2": {"isomer_shift_mm_per_s": 3.02, "quadrupole_coupling_mm_per_s": 0.52, "Vzz_1e21_V_per_m2": -1.18, "asymmetry": 0.16, "Vzz_axis": "along c (towards a neighbouring Ru)", "contact_hyperfine_field_T": null}, "Sb3": {"isomer_shift_mm_per_s": 2.86, "quadrupole_coupling_mm_per_s": 0.34, "Vzz_1e21_V_per_m2": -0.77, "asymmetry": 0.39, "Vzz_axis": "along c (towards a neighbouring Fe)", "contact_hyperfine_field_T": null}, "Sb4": {"isomer_shift_mm_per_s": 2.9, "quadrupole_coupling_mm_per_s": -0.31, "Vzz_1e21_V_per_m2": 0.7, "asymmetry": 0.16, "Vzz_axis": "along b", "contact_hyperfine_field_T": null}, "Sb5": {"isomer_shift_mm_per_s": 2.92, "quadrupole_coupling_mm_per_s": 0.06, "Vzz_1e21_V_per_m2": -0.141, "asymmetry": 0.44, "Vzz_axis": "at 59° to its shortest bond (to Fe)", "contact_hyperfine_field_T": null}, "Sb6": {"isomer_shift_mm_per_s": 2.93, "quadrupole_coupling_mm_per_s": -0.13, "Vzz_1e21_V_per_m2": 0.3, "asymmetry": 0.79, "Vzz_axis": "towards a neighbouring Ru", "contact_hyperfine_field_T": null}, "Sb7": {"isomer_shift_mm_per_s": 2.77, "quadrupole_coupling_mm_per_s": -0.45, "Vzz_1e21_V_per_m2": 1.03, "asymmetry": 0.65, "Vzz_axis": "towards a neighbouring Ru", "contact_hyperfine_field_T": null}, "Sb8": {"isomer_shift_mm_per_s": 2.99, "quadrupole_coupling_mm_per_s": 0.22, "Vzz_1e21_V_per_m2": -0.5, "asymmetry": 0.29, "Vzz_axis": "at 63° to its shortest bond (to Fe)", "contact_hyperfine_field_T": null}}, "mean_isomer_shift_mm_per_s": 2.9}, "structure": {"cell": {"a": 7.256, "b": 4.176, "c": 13.913, "beta": 99.91}, "sites": [["V", "1a", 0, 0, 0], ["V", "1a", 0.2454, 0, 0.7504], ["V", "1a", 0.493, 0, 0.5016], ["V", "1a", 0.746, 0, 0.2438], ["V", "1b", 0.001, 0.5, 0.5016], ["V", "1b", 0.2445, 0.5, 0.2443], ["V", "1b", 0.4981, 0.5, 0.002], ["V", "1b", 0.7521, 0.5, 0.7524], ["Fe", "1a", 0.1847, 0, 0.5634], ["Fe", "1a", 0.6846, 0, 0.0629], ["Fe", "1a", 0.9375, 0, 0.8134], ["Fe", "1b", 0.1855, 0.5, 0.0612], ["Ru", "1a", 0.4313, 0, 0.3089], ["Ru", "1b", 0.4347, 0.5, 0.8128], ["Ru", "1b", 0.6845, 0.5, 0.5643], ["Ru", "1b", 0.9348, 0.5, 0.3087], ["Sb", "1a", 0.1233, 0, 0.3799], ["Sb", "1a", 0.3705, 0, 0.1191], ["Sb", "1a", 0.6329, 0, 0.8785], ["Sb", "1a", 0.8825, 0, 0.6292], ["Sb", "1b", 0.1164, 0.5, 0.8764], ["Sb", "1b", 0.363, 0.5, 0.623], ["Sb", "1b", 0.6225, 0.5, 0.375], ["Sb", "1b", 0.8714, 0.5, 0.1188]], "relaxed_in": "r²SCAN", "starting_structure": "a calculated one from the Open Quantum Materials Database"}, "ground_state": {"method": "r²SCAN", "program": "dft", "energy_above_hull_meV_per_atom": 57, "magnetic_order": "antiferromagnetic"}, "notes_on_the_results": {"notes": ["At Sb1 the calculation gives a contact hyperfine field of size 1.1 T.", "At Sb2 the calculation gives a contact hyperfine field of size 12.7 T.", "At Sb3 the calculation gives a contact hyperfine field of size 10.3 T.", "At Sb4 the calculation gives a contact hyperfine field of size 8.9 T.", "At Sb5 the calculation gives a contact hyperfine field of size 13.3 T.", "At Sb6 the calculation gives a contact hyperfine field of size 10.6 T.", "At Sb7 the calculation gives a contact hyperfine field of size 0.7 T.", "At Sb8 the calculation gives a contact hyperfine field of size 11.9 T.", "By Löwdin's projections, Sb2's valence shell holds 1.53 s and 3.78 p electrons, of which the p orbital along the axis of Vzz holds 1.25 electrons, and the two across it 1.26 each on average; Sb3's valence shell holds 1.53 s and 3.73 p electrons, of which the p orbital along the axis of Vzz holds 1.26 electrons, and the two across it 1.24 each on average; Sb7's valence shell holds 1.51 s and 3.59 p electrons, of which the p orbital along the axis of Vzz holds 1.19 electrons, and the two across it 1.20 each on average. These counts move charge from anions to cations, so they compare only between sites with like neighbours, and to about 0.03 electron. In our tests an imbalance of under 0.2 electron followed the gradient poorly. In a few test crystals an s electron was worth about −19 mm/s of shift, and a p electron +1.", "The remaining notes are on the crystal's structure and ground state.", "The ground state's bands, in r²SCAN, touch or overlap only slightly, and that functional can close a real gap."]}, "run_times": {"this_property": ["r²SCAN single point with electric field gradients, 2 runs (48 atoms, spin-polarised): 11 min (70 k-points) and 22 min (120 k-points) on 16 vCPUs (AMD EPYC).", "r²SCAN single point (48 atoms, 126 k-points, spin-polarised): 27 min on 16 vCPUs (AMD EPYC).", "Together these used 16 vCPU-hours."]}}